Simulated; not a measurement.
{"title": "B in place of Ga, by its depth in GaAs(001)-c(4×4)β", "sort": "surface segregation", "process": "epitaxy on GaAs from the vapour, or its doping, pretreatment or contamination", "equation": "B (deep) + Ga (shallow) → B (shallow) + Ga (deep)", "surface": "GaAs(001)-c(4×4)β: blocks of three As dimers on a whole layer of As. It is clean.", "series": [{"series": "surface segregation, as the dopant changes (its sublattice: cation sites; crystal: GaAs; face: (001)-c(4×4)β; cover: none)", "what_changes": "the dopant", "here": "B"}, {"series": "surface segregation, as the face changes (dopant: B; its sublattice: cation sites; crystal: GaAs; cover: none)", "what_changes": "the face", "here": "(001)-c(4×4)β"}], "method": {"slab": "The slab has 14 atomic layers, and was built at the bulk's r²SCAN+rVV10 lattice constants. Its lowest two layers are held, as is the underside's ending of H on three dangling bonds in four. The top's reconstruction and cover were chosen, and weren't tested against others. The dopant was relaxed from the lattice's sites. No other form, such as an interstitial, was searched for. For this record DFT relaxed all but the 28 held atoms of the slab's 122 (Ga₄₇BAs₆₂H₁₂), in a periodic cell of 11.30 by 11.30 Å at 90° (1.28 nm²) that is 32.5 Å high.", "dft": "Plane-wave PAW DFT in our DFT code, with a cutoff of 510 eV (around which the plane waves fade out), a 2×2 mesh of k-points shifted from Γ by 0.5 and 0.5 of a step, Gaussian smearing of 0.02 eV and a dipole correction. Structures were converged on r²SCAN+rVV10's own forces, to 0.03 eV/Å unless a doubt says otherwise, by our optimiser, in which a learned potential only chooses the next point. Each energy is then a single point with a search for lower electronic states, magnetic ones included. The values in HSE06-D3(BJ), rev-vdW-DF2, RPBE and ωB97M-V are such single points on r²SCAN+rVV10's structures, and not those methods' own minima or saddles. RPBE has no dispersion term, so can put a state that dispersion binds, as it does a large adsorbed molecule, far too high.", "search": "Each slab was relaxed by DFT from the built lattice, with no search for rebuilt forms, so a lower form may exist."}, "known_errors": ["This sort of step missed our check against measurements. Against 6 measured segregation enthalpies on Si(001) and Ge(001), r²SCAN+rVV10 was off by 0.29 eV on average (53% of their mean size), and too low in 4. On the same structures the error was 0.30 eV (53%) in HSE06-D3(BJ), 0.26 eV (47%) in rev-vdW-DF2, 0.28 eV (51%) in RPBE. Of 9 differences over 0.3 eV between those cases, r²SCAN+rVV10 had the right sign in 8, and was off by 0.39 eV (72%) on average. The references are all one laboratory's, from growth that may not have reached equilibrium, and no compound was checked.", "On our structures, mostly of non-metals, VASP's single points repeated 133 of r²SCAN+rVV10's barriers to 0.008 eV on average (1% of their mean size), and 159 reaction energies to 0.012 eV (1%). A finer k-mesh moved such values by under 0.01 eV on average (under 1%), and by 0.17 eV at most.", "Segregation energies can depend more on the k-mesh than that average, where the dopant gives a carrier. A dopant can also give its carrier to the surface's own states, and its energy then needn't have levelled off by the deep reference's layer.", "Energies are electronic ones, extrapolated to no smearing, with no zero-point, thermal or entropy terms and no spin–orbit coupling. They hold for this slab and coverage, and the slab's size wasn't varied for this case."], "values": [{"quantity": "segregation energy to the third atomic layer", "definition": "The neutral slab's energy with the B atom there, less that with it in the ninth atomic layer, so it's negative where the shallower site is favoured. There is one B atom to 128 Å² of the face, so neither state is the dilute bulk's. Where a layer has several such sites, the lowest counts.", "eV": {"r²SCAN+rVV10": -0.77, "HSE06-D3(BJ)": -0.85, "rev-vdW-DF2": -0.7, "RPBE": -0.72, "ωB97M-V": -0.89}, "agreement": "The slab's 4 methods with dispersion agree on the sign, and span 0.19 eV, or 25% of r²SCAN+rVV10's value. RPBE, without dispersion, has the same sign as r²SCAN+rVV10."}, {"quantity": "segregation energy to the fifth atomic layer", "definition": "As for the value before, at this site.", "eV": {"r²SCAN+rVV10": -0.07, "HSE06-D3(BJ)": -0.08, "rev-vdW-DF2": -0.07, "RPBE": -0.08, "ωB97M-V": -0.08}, "agreement": "The slab's 4 methods with dispersion agree on the sign, and span 0.01 eV. RPBE, without dispersion, has the same sign as r²SCAN+rVV10."}, {"quantity": "segregation energy to the seventh atomic layer", "definition": "As for the value before, at this site.", "eV": {"r²SCAN+rVV10": -0.07, "HSE06-D3(BJ)": -0.09, "rev-vdW-DF2": -0.06, "RPBE": -0.06, "ωB97M-V": -0.09}, "agreement": "The slab's 4 methods with dispersion agree on the sign, and span 0.03 eV. RPBE, without dispersion, has the same sign as r²SCAN+rVV10."}], "states": {"about": "All of these are r²SCAN+rVV10's, unless a key names another method. An atom's number is its place in the cell, and a bonded neighbour is any atom within about 1.3 times the sum of the covalent radii, which at a saddle can be a mere contact. Bader's charges are left out where their basins were doubtful, and on a slab with covalent bonds between like atoms, where their signs can mislead. Löwdin's are on another scale, and are too positive by the electrons that their orbitals miss, as their mean shows. A slab's gap and edges are those of the whole thin slab at its k-points, surface states and underside included, so they aren't the material's own. Those points omit Γ, so they can overstate even the slab's gap, and serve only to compare states. The dipole is the whole cell's, and is positive where its positive end is on top.", "each": [{"state": "B in the third atomic layer", "formula": "Ga₄₇BAs₆₂H₁₂", "forms_relaxed_by_dft": 3, "bonded_neighbours_Å": {"B20": "As10 2.10, As12 2.10, As28 2.11, As26 2.13"}, "loewdin_charges_e": {"B20": -0.46, "mean of all atoms": 0.03}, "gap_eV": {"r²SCAN+rVV10": 1.27, "HSE06-D3(BJ)": 1.7}, "band_edges_from_the_vacuum_eV": {"r²SCAN+rVV10": {"highest_filled": -5.32, "lowest_empty": -4.05}, "HSE06-D3(BJ)": {"highest_filled": -5.52, "lowest_empty": -3.82}}, "dipole_e_Å": -0.42, "positions_Å": "As10 7.21 4.44 23.45; As12 9.57 6.80 23.45; B20 8.40 5.60 22.19; As26 9.71 4.30 21.13; As28 7.17 6.84 20.99"}, {"state": "B in the fifth atomic layer", "formula": "Ga₄₇BAs₆₂H₁₂", "forms_relaxed_by_dft": 3, "bonded_neighbours_Å": {"B34": "As26 2.14, As40 2.15, As42 2.15, As24 2.17"}, "loewdin_charges_e": {"B34": -0.39, "mean of all atoms": 0.03}, "gap_eV": {"r²SCAN+rVV10": 1.27, "HSE06-D3(BJ)": 1.7}, "band_edges_from_the_vacuum_eV": {"r²SCAN+rVV10": {"highest_filled": -5.3, "lowest_empty": -4.02}, "HSE06-D3(BJ)": {"highest_filled": -5.5, "lowest_empty": -3.8}}, "dipole_e_Å": -0.41, "positions_Å": "As24 7.18 1.52 20.90; As26 9.71 3.96 20.80; B34 8.41 2.75 19.61; As40 9.67 1.49 18.40; As42 7.14 3.99 18.39"}, {"state": "B in the seventh atomic layer", "formula": "Ga₄₇BAs₆₂H₁₂", "forms_relaxed_by_dft": 3, "bonded_neighbours_Å": {"B50": "As42 2.14, As39 2.16, As56 2.16, As57 2.16"}, "loewdin_charges_e": {"B50": -0.39, "mean of all atoms": 0.03}, "gap_eV": {"r²SCAN+rVV10": 1.23, "HSE06-D3(BJ)": 1.66}, "band_edges_from_the_vacuum_eV": {"r²SCAN+rVV10": {"highest_filled": -5.3, "lowest_empty": -4.06}, "HSE06-D3(BJ)": {"highest_filled": -5.5, "lowest_empty": -3.84}}, "dipole_e_Å": -0.41, "positions_Å": "As39 4.34 1.54 18.07; As42 6.81 3.99 18.06; B50 5.59 2.77 16.80; As56 6.84 1.52 15.57; As57 4.34 4.02 15.57"}, {"state": "B in the ninth atomic layer", "formula": "Ga₄₇BAs₆₂H₁₂", "forms_relaxed_by_dft": 3, "bonded_neighbours_Å": {"B65": "As57 2.15, As73 2.16, As55 2.16, As71 2.17"}, "loewdin_charges_e": {"B65": -0.38, "mean of all atoms": 0.03}, "gap_eV": {"r²SCAN+rVV10": 1.25, "HSE06-D3(BJ)": 1.68}, "band_edges_from_the_vacuum_eV": {"r²SCAN+rVV10": {"highest_filled": -5.3, "lowest_empty": -4.04}, "HSE06-D3(BJ)": {"highest_filled": -5.5, "lowest_empty": -3.82}}, "dipole_e_Å": -0.41, "positions_Å": "As55 1.52 1.52 15.25; As57 4.02 4.02 15.22; B65 2.77 2.76 13.99; As71 4.02 1.52 12.74; As73 1.50 4.01 12.78"}]}, "run_times": ["r²SCAN+rVV10 relaxation in our DFT code, with the learned potential PET-MAD choosing the steps, 12 runs (122 atoms): 155 to 584 s each on 16 vCPUs (AMD EPYC, Intel Xeon).", "r²SCAN+rVV10 single point in our DFT code, with a search for lower electronic states, 12 runs (122 atoms): 221 to 1,052 s each on 16 vCPUs (AMD EPYC, AMD EPYC 9755, Intel Xeon).", "rev-vdW-DF2 single point in our DFT code, with a search for lower electronic states, 4 runs (122 atoms): 289 to 591 s each on 16 vCPUs (AMD EPYC 9755, Intel Xeon, Intel Xeon 6975P-C).", "RPBE single point in our DFT code, with a search for lower electronic states, 4 runs (122 atoms): 157 to 241 s each on 16 vCPUs (AMD EPYC, Intel Xeon, Intel Xeon 6975P-C).", "HSE06-D3(BJ) single point in our DFT code, with a search for lower electronic states, 4 runs (122 atoms): 37 to 65 s each on one H100.", "ωB97M-V single point in our DFT code, with a search for lower electronic states, 4 runs (122 atoms): 102 to 105 s each on one H100."]}